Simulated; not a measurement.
{"property": "binding energies and charge levels of a defect pair", "host": "zinc-blende GaAs", "formula": "GaAs", "space_group": "F-43m", "defect": "As on a site of Ga next to O on a site of As", "symbol": "As_Ga–O_As", "method": "The defects' values and the gaps are calculated by DFT, and not measured. The main ones are the hybrid HSE06's, with r²SCAN's beside them where those were obtained. The program is the DFT code, a plane-wave PAW code, at 420 eV, with one mean-value k-point in each supercell. In every functional the cell is held at r²SCAN's lattice, and the host's sites and the distances between them are r²SCAN's. At each charge r²SCAN relaxed many starts in the small cell (sites, bonds made or broken, spins and random moves), and the best of those in the main cell. HSE06 then relaxed the best few at the charges that might be stable, with further starts where a carrier might settle on one atom. In the main cell the lowest states' energies add r²SCAN's change from that k-point to a 2×2×2 mesh. Charged cells have Kumagai and Oba's correction (Phys. Rev. B 89, 195205), by our own code, with the static permittivity. Band edges are the perfect crystal's in the same functional, a hybrid's from a coarse mesh plus r²SCAN's change to a fine one, and they aren't shifted to the measured gap. As a check of the size, r²SCAN's lowest structures were relaxed again in the large cell. There is no spin–orbit coupling, dispersion term or vibrational energy. Each run's spin is collinear and fixed. Open shells with no net spin were tried only on dangling bonds in a covalent crystal, or where some moments had turned over by themselves. Holes on separate anions were mostly tried only with parallel spins, so their net spin is undecided.", "known_error": "Against 60 measured levels of pairs, most of them in Si and none a deep one in an oxide, this method's HSE06 missed by 0.09 eV on average and by at most 0.42, so close levels or spins may be in the wrong order, and 14 of the 60 came out metastable or at or beyond a band's edge. Against 18 measured binding energies HSE06 missed by 0.21 eV on average and by at most 0.74, nearly always binding too strongly. Other functionals' values weren't checked against measurements. Levels in wide-gap oxides and nitrides are probably less sure, since they move with the share of exact exchange. The large cell moved about 95% of r²SCAN's levels and bindings by 0.09 eV or less, though it tends to move a layered host's further. Searching 61 defects again, with three times the random moves, found a lower state in HSE06 for 5 of them, by 0.2 to 0.5 eV, and at 7 of 183 stable charges.", "definitions": "The two parts are nearest neighbours of their kinds of site, and an interstitial lies beside its partner or on an atom beside it. A binding energy is the separate parts' energy less the pair's, so it's positive where they attract. At a fixed charge the parts share it in the cheapest way that their counted states allow, which may leave a hole (h⁺) or an electron (e⁻) to the crystal. At a given Fermi level each has its own stable charge, and electrons come and go at that level. A neutral defect is the lowest of its neutral state and its charged ones with their carriers given to the crystal, at the band's edge or self-trapped. Each charge has the lowest sites, shape and spin that were found for it, so a level may join states on unlike sites. Levels are thermodynamic. Stable charges, structures and unlabelled values are HSE06's. A level at or just beyond an edge is of a localised state, and may lie inside the real gap, above all where HSE06's is too narrow. Another functional's values are for the same charges, from its own valence band, and may lie outside its own gap. They're left out where no such state was obtained in it, or its lowest isn't counted. A state isn't counted if a carrier has over 30% of its weight spread on the far half of the atoms, so shallow, hydrogen-like levels are missing, and such a donor or acceptor shows as charged across the gap. Nor is one in which the host breaks down at an extreme charge, by joining its anions with more holes than the parts bring or by further atoms leaving their sites, though most that have a milder charge's shape do count, as do most pairs with v_O at +2. Such states weren't searched in full. A state's energy is its cell's less the perfect cell's, with its electrons exchanged at the valence band's top and no reservoir for its atoms. Its nearest atoms are in Å from its middle. An atom's moment is the spin in its share of the cell, which can be a neighbour's dangling bond's. A small v is a vacancy.", "notes_with_values_in_HSE06_unless_they_name_another_method": ["Some of these results are doubtful; see the notes after them."], "band_gap_eV": {"HSE06": 1.35, "r2SCAN": 0.96}, "binding_energies": {"at_fixed_charge": [{"reaction": "As_Ga(0) + O_As(+1) → As_Ga–O_As(+1)", "binding_eV": {"HSE06": 2.05, "r2SCAN": 1.96, "r2SCAN_in_the_large_cell": 1.97}}, {"reaction": "As_Ga(0) + O_As(-1) → As_Ga–O_As(-1)", "binding_eV": {"HSE06": 1.52, "r2SCAN": 1.45, "r2SCAN_in_the_large_cell": 1.44}}], "by_fermi_level_in_HSE06": [{"fermi_level": "the valence band's top", "reaction": "As_Ga(+2) + O_As(+1) + 2 e⁻ → As_Ga–O_As(+1)", "binding_eV": {"HSE06": 0.71}}, {"fermi_level": "mid-gap", "reaction": "As_Ga(+1) + O_As(+1) + e⁻ → As_Ga–O_As(+1)", "binding_eV": {"HSE06": 1.87}}, {"fermi_level": "the conduction band's bottom", "reaction": "As_Ga(0) + O_As(-1) → As_Ga–O_As(-1)", "binding_eV": {"HSE06": 1.52}}], "between_neutral_defects_in_HSE06": {"binding_eV": {"HSE06": 1.75}, "with_their_carriers_in_the_crystal": ["As_Ga–O_As(+1)"]}}, "stable_charges_in_HSE06": [1, -1], "charge_transition_levels": [{"transition": "(+1/-1)", "above_valence_band_eV": {"HSE06": 1.24, "r2SCAN": 0.98, "r2SCAN_in_the_large_cell": 0.99}, "below_conduction_band_in_HSE06_eV": 0.11}], "levels_of_metastable_charges_between": [{"transition": "(0/-1)", "above_valence_band_eV": {"HSE06": 1.04, "r2SCAN": 0.85}, "below_conduction_band_in_HSE06_eV": 0.31}], "levels_at_or_just_beyond_an_edge_in_HSE06": [{"transition": "(-1/-3)", "above_valence_band_eV": {"HSE06": 1.36, "r2SCAN": 1.11, "r2SCAN_in_the_large_cell": 1.11}, "below_conduction_band_in_HSE06_eV": -0.01}], "parts_alone": {"As_Ga": {"stable_charges_in_HSE06": [2, 1, 0], "charge_transition_levels": [{"transition": "(+2/+1)", "above_valence_band_eV": {"HSE06": 0.49, "r2SCAN": 0.2, "r2SCAN_in_the_large_cell": 0.22}, "below_conduction_band_in_HSE06_eV": 0.86}, {"transition": "(+1/0)", "above_valence_band_eV": {"HSE06": 0.85, "r2SCAN": 0.6, "r2SCAN_in_the_large_cell": 0.61}, "below_conduction_band_in_HSE06_eV": 0.49}]}, "O_As": {"stable_charges_in_HSE06": [1, -1], "charge_transition_levels": [{"transition": "(+1/-1)", "above_valence_band_eV": {"HSE06": 0.97, "r2SCAN": 0.73, "r2SCAN_in_the_large_cell": 0.72}, "below_conduction_band_in_HSE06_eV": 0.38}], "levels_of_metastable_charges_between": [{"transition": "(+1/0)", "above_valence_band_eV": {"HSE06": 1.04, "r2SCAN": 0.76, "r2SCAN_in_the_large_cell": 0.76}, "below_conduction_band_in_HSE06_eV": 0.31}, {"transition": "(0/-1)", "above_valence_band_eV": {"HSE06": 0.9, "r2SCAN": 0.7, "r2SCAN_in_the_large_cell": 0.69}, "below_conduction_band_in_HSE06_eV": 0.44}]}}, "states": [{"method": "HSE06, with r²SCAN's change to the finer mesh in its energy", "charge": 1, "stable_for_fermi_levels_eV": [0.0, 1.24], "net_spin_μB": 0, "structure": "One As lies on a 4-fold site of Ga, with 3 As at 2.46 Å and 1 O at 3.12 Å. One O lies 0.74 Å from a 4-fold site of As, with 3 Ga at 1.98 Å. Those two atoms are 3.12 Å apart.", "energy_eV": {"HSE06": 3218.414}, "of_which_Kumagai_Oba_correction_eV": 0.051, "nearest_atoms": ["As -0.90 0.90 0.90", "O 0.90 -0.90 -0.90", "Ga -0.61 -1.81 -1.81", "Ga 1.81 -1.81 0.61", "Ga 1.81 0.61 -1.81", "As 0.36 2.40 2.39", "As -2.40 -0.36 2.40", "As -2.40 2.40 -0.36"]}, {"method": "HSE06, with r²SCAN's change to the finer mesh in its energy", "charge": 0, "stable_for_fermi_levels_eV": null, "net_spin_μB": 1, "structure": "One As lies on a 4-fold site of Ga, with 3 As at 2.48 to 2.49 Å and 1 O at 3.12 Å. One O lies 0.74 Å from a 4-fold site of As, with 3 Ga at 1.97 Å. Those two atoms are 3.12 Å apart. No atom near it has a moment of 0.1 μB.", "energy_eV": {"HSE06": 3219.86}, "of_which_Kumagai_Oba_correction_eV": 0}, {"method": "HSE06, with r²SCAN's change to the finer mesh in its energy", "charge": -1, "stable_for_fermi_levels_eV": [1.24, 1.35], "net_spin_μB": 0, "structure": "One As lies 0.78 Å from a 4-fold site of Ga, with 3 As at 2.49 to 3.04 Å, 1 Ga at 2.67 Å and 1 O at 2.76 Å. One O lies 0.88 Å from a 4-fold site of As, with 2 Ga at 1.85 to 1.86 Å. Those two atoms are 2.76 Å apart.", "energy_eV": {"HSE06": 3220.898}, "of_which_Kumagai_Oba_correction_eV": 0.121, "nearest_atoms": ["As 1.14 -0.55 0.55", "O -1.14 0.55 -0.55", "Ga -1.85 -0.84 -1.56", "Ga -1.85 1.56 0.84", "As 2.57 0.34 2.38", "As 2.57 -2.38 -0.34", "Ga 1.22 1.34 -1.34", "As -0.20 -2.47 2.47", "As -3.22 0.35 -3.18", "As -3.22 3.18 -0.35"], "next_state_found": {"method": "HSE06", "higher_by_eV": {"HSE06": 0.34}, "net_spin_μB": 0, "structure": "One As lies on a 4-fold site of Ga, with 3 As at 2.50 Å and 1 O at 3.11 Å. One O lies 0.72 Å from a 4-fold site of As, with 3 Ga at 1.96 Å. Those two atoms are 3.11 Å apart."}}, {"method": "HSE06, with r²SCAN's change to the finer mesh in its energy", "charge": -2, "stable_for_fermi_levels_eV": null, "net_spin_μB": 1, "structure": "One O lies between the sites, with 1 As at 1.73 Å and 1 Ga at 1.83 Å. A 4-fold site of Ga is empty, 2.33 Å from the O. Of the host's other atoms, these have drawn apart: Ga–As from 2.45 to 3.34 Å. Its largest moments, in μB, are 0.34 on As and 0.19 on As.", "energy_eV": {"HSE06": 3222.418}, "of_which_Kumagai_Oba_correction_eV": 0.421}, {"method": "HSE06, with r²SCAN's change to the finer mesh in its energy", "charge": -3, "stable_for_fermi_levels_eV": null, "net_spin_μB": 0, "structure": "One O lies between the sites, with 1 As at 1.75 Å and 1 Ga at 1.80 Å. A 4-fold site of Ga is empty, 2.40 Å from the O. Of the host's other atoms, these have drawn apart: Ga–As from 2.45 to 3.35 Å.", "energy_eV": {"HSE06": 3223.625}, "of_which_Kumagai_Oba_correction_eV": 0.888}], "search": {"charges_tried": [-5, -4, -3, -2, -1, 0, 1, 2, 3, 4, 5], "r2SCAN_relaxations_in_the_small_cell": 488, "r2SCAN_relaxations_in_the_main_cell": 40, "HSE06_relaxations": 11}, "host_crystal": {"lattice": "relaxed in r²SCAN", "primitive_cell_Å": ["2.8335 -2.8335 0.0000", "-2.8335 0.0000 -2.8333", "2.8335 2.8335 0.0000"], "atoms_Å": ["Ga 0.0000 0.0000 0.0000", "As 1.4167 -1.4167 -1.4167"], "static_permittivity_in_r2SCAN_xx_yy_zz": [13.6, 13.6, 13.6], "supercells": {"small": {"atoms": 64, "nearest_image_Å": 11.3}, "main": {"atoms": 216, "nearest_image_Å": 17.0, "matrix": [[3, 6, 3], [3, 0, 3], [3, 0, -3]], "k_point": [0.23, -0.23, -0.25]}, "large": {"atoms": 440, "nearest_image_Å": 23.7}}}, "notes_on_the_results": {"notes_with_values_in_HSE06_unless_they_name_another_method": ["O_As(-1) has more of the host's atoms off their sites than at +1, so its further carriers may be held by the rearranged host as much as by the defect."]}, "run_times": ["search of many r²SCAN relaxations, four at a time, in the small cell, 15 runs (64 atoms): 660 to 2,456 s each on 16 vCPUs (AMD EPYC).", "r²SCAN relaxation, in the main cell: 72 s on 32 vCPUs (AMD EPYC).", "r²SCAN relaxation, in the main cell, 41 runs: 6 to 29 s each on one H100.", "HSE06 band edges, in the primitive cell (2 atoms): 15 s on 32 vCPUs (AMD EPYC).", "r²SCAN band edges, in the primitive cell, 2 runs (2 atoms): 6 to 25 s each on 32 vCPUs (AMD EPYC).", "HSE06 relaxation, in the main cell, 12 runs: 16 to 75 s each on one H100.", "r²SCAN single point, in the main cell on 2×2×2 k-points: 273 s on 32 vCPUs (AMD EPYC).", "r²SCAN single point, in the main cell on 2×2×2 k-points, 19 runs: 10 to 20 s each on one H100.", "r²SCAN single point, in the main cell, 7 runs: 5 to 7 s each on one H100.", "r²SCAN relaxation, in the large cell, 4 runs: 14 to 28 s each on one H100."]}